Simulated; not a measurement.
{"fragment": "CH2CH(CH2)NH", "formula": "C3H6N", "face": "NiAl(100)", "about": "Part of a network of reactions for the thermal atomic layer deposition of NiAl on itself. The slab was cut from the crystal at rev-vdW-DF2's lattice (a = 2.881 Å), and is 8.6 Å thick, with its lowest 57% of atoms held and Al outermost. In rev-vdW-DF2 its surface energy is 26% above that of the lowest face that was tried, (110), at chemical potentials midway between those of the film's equilibria with its two neighbouring solids. In rev-vdW-DF2's tests of this slab with Cl, CO and an adatom, a finer k-mesh than the energies' moved an energy of adsorption by up to 0.02 eV (1.4%), a wider cell (where the site was the same) by 0.007 eV (0.4%), and more held layers by 0.03 eV (1.9%), where the percentages are of those energies' mean size.", "method": "Plane-wave PAW DFT. rev-vdW-DF2 made the structures and vibrations, from starts that learned potentials proposed, and r²SCAN+rVV10, optB88-vdW and RPBE are single points on those structures. optB88-vdW is close kin to rev-vdW-DF2, so their agreement shows little, and RPBE has no dispersion, so it binds large fragments too weakly. A star marks what is adsorbed. Each fragment is alone in its cell on a clean face, where a film that grows is crowded and rough. Energies are electronic, with no zero-point energy unless they say so. The slab is Al48Ni36, with its lowest 48 atoms held, in a cell of 1.00 nm² by 25 Å, with a dipole correction. Its k-mesh is 2×2 shifted for structures and 3×3 shifted for energies, which are extrapolated from a Gaussian smearing of 0.2 eV. Each energy had a search for lower electronic states. rev-vdW-DF2's also tested for a magnet, and the other methods have spin only where it found one. Free molecules and solids were relaxed in rev-vdW-DF2 too, in cells and meshes of their own, and each method has one cutoff for them and the slab. Atoms count as bonded within 1.22 times the sum of their covalent radii plus 0.1 Å, and hollows of different stacking aren't told apart. Wavenumbers are with the slab held still, so by the reduced mass the stretch of a bond to one of its atoms is too low, by up to about half where that atom is much the lighter.", "search": "The learned potential PET-MAD relaxed 112 starts, which were made by docking it at random sites. It then tried 64 changes to the lowest. Another learned potential relaxed 144 more starts. DFT relaxed 2 of the proposed structures.", "known_errors": ["Against 9 binding energies of H, O and small molecules on Ru, Rh and Ir, derived from measurements, the mean absolute error was 0.33 eV (29% of the mean size) in rev-vdW-DF2, 0.49 (43%) in r²SCAN+rVV10, 0.33 (29%) in optB88-vdW and 0.29 (25%) in RPBE. In rev-vdW-DF2, all of them were too strong. RPBE's error is mostly that of NH₃ and two alkanes, which it binds too weakly or not at all. In rev-vdW-DF2, 7 differences between them of over 0.2 eV (0.61 on average) were 25% off, and 100% had the right sign. So rev-vdW-DF2 missed our pass mark (0.2 eV and 25%, with differences under 50% off and 85% right in sign). Trends between faces are barely tested. No measured case had a halogen, a precursor or a large ligand, or was on Mo or a compound.", "A random 75 early fragments were searched again, about three times as hard and from another seed. In rev-vdW-DF2 that found a state over 0.1 eV lower (3% of a mean formation energy) in 6 of them, by at most 0.8 eV. The larger ones among them had had about 50 to 65 starts on PET-MAD, where later ones have 112."], "first_starts_that_became_something_else_on_PET-MAD": {"CH2C(CH2)NH* + H*": 14, "cyclo[CH(CH2)CH2NH]*": 12, "cyclo[CH(NH)CH2CH2]*": 6, "CH2CHCH2* + NH*": 1}, "formation_energy_eV": {"reaction": "3 CH4(g) + NH3(g) → CH2CH(CH2)NH* + 4.5 H2(g)", "rev-vdW-DF2": 0.11, "r²SCAN+rVV10": 0.27, "optB88-vdW": -0.04, "RPBE": 1.56, "range": "1.60 eV, 323% of their mean size (0.31 eV without RPBE)", "signs": "differ"}, "in_rev-vdW-DF2": {"bonded": "C to 1 Al (×2); N to 2 Al", "bonds_to_the_slab_Å": {"C1–Al(s)": [2.03], "C6–Al(s)": [2.03], "N9–Al(s)": [2.0, 2.0]}, "own_bonds_Å": {"C1–C4": 1.53, "C4–C6": 1.53, "C4–N9": 1.53}, "bader_charge_e": -2.27, "bader_charges_e": {"C1": -0.64, "C4": 0.3, "C6": -0.64, "N9": -1.54}, "work_function_eV": {"clean": 4.22, "with_it": 3.92}, "largest_move_of_a_slab_atom_Å": 0.16, "poses_and_their_eV_above_it_on_the_structures_mesh": [["C to 1 Al (×2); N to 2 Al", 0.0], ["C to 1 Al (×2); N to 1 Al", 1.05]], "structure_Å": "C1 0.00 0.00 2.04; H2 0.96 0.44 2.35; H3 -0.78 0.47 2.67; C4 -0.01 -1.51 2.31; H5 0.28 -1.70 3.36; C6 -1.39 -2.09 2.04; H7 -1.43 -3.15 2.35; H8 -2.13 -1.55 2.67; N9 1.06 -2.22 1.47; H10 1.74 -2.67 2.10; Al(s) -0.35 0.45 0.10; Al(s) -1.94 -1.95 0.10; Al(s) 1.98 -1.22 0.00; Al(s) 0.49 -3.45 0.00"}, "run_times": ["a search for a fragment's poses with the learned potential PET-MAD (94 atoms): 552 s on 16 vCPUs (Intel Xeon).", "relaxations with a learned potential, and not DFT (94 atoms): 22 s on one shared H100.", "rev-vdW-DF2 relaxation of a slab, 3 runs (84 to 94 atoms): 53 to 68 s each on 16 vCPUs (AMD EPYC, Intel Xeon).", "rev-vdW-DF2 single point on a slab, with a search for lower electronic states, 3 runs (84 to 94 atoms): 25 to 516 s each on 16 vCPUs (AMD EPYC, Intel Xeon).", "r²SCAN+rVV10 single point on a slab, with a search for lower electronic states, 2 runs (84 to 94 atoms): 214 to 365 s each on 16 vCPUs (Intel Xeon).", "optB88-vdW single point on a slab, with a search for lower electronic states, 2 runs (84 to 94 atoms): 37 to 42 s each on 16 vCPUs (AMD EPYC).", "RPBE single point on a slab, with a search for lower electronic states, 2 runs (84 to 94 atoms): 38 to 58 s each on 16 vCPUs (AMD EPYC, Intel Xeon).", "rev-vdW-DF2 force constants of an adsorbate by finite differences in the DFT code, 2 runs (94 atoms): 415 to 529 s each on 16 vCPUs (AMD EPYC)."]}